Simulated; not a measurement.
{"formula": "CrSn2F6", "space_group": "P-1", "property": "Bader charges", "method": {"name": "r²SCAN+U+rVV10 (U = 1 eV on Cr), with Bader's analysis of the density", "program": "our DFT code", "known_error": "In our tests on over 100 crystals, our DFT code's and VASP's mean charges of an element differed by 0.01 e in the median, and by about 0.3 e at most, in perchlorates, where our DFT code's match a calculation with all the electrons."}, "notes": ["A Bader charge is not an oxidation state: in a salt it's usually smaller, and in an alloy it also counts how the atoms share the space.", "Our own script averages the atoms' charges, and gives any maximum of the density on a bond between two like atoms of a non-metal or metalloid to those atoms.", "The values leave out spin–orbit coupling.", "The remaining notes are on the crystal's structure and ground state.", "In our tests on five chlorides and bromides, the gap in r²SCAN with a U was up to 1.5 eV too narrow. We have tested no fluoride, whose gap may be several eV too narrow.", "r²SCAN+U+rVV10 can choose the wrong magnetic order, or give one to a crystal that really has none."], "caution": "The crystal's structure or ground state is in some doubt; see the notes after the results.", "values": {"mean_charges_e": {"Cr": 1.6, "Sn": 1.58, "F": -0.8}, "mean_basin_volumes_Å3": {"Cr": 11.1, "Sn": 22.7, "F": 13.7}}, "structure": {"cell": {"a": 4.71, "b": 5.232, "c": 6.031, "alpha": 70.01, "beta": 84.27, "gamma": 91.94}, "sites": [["Cr", "1a", 0, 0, 0], ["Sn", "2i", 0.334, 0.3601, 0.3089], ["F", "2i", -0.0705, 0.3056, 0.7147], ["F", "2i", -0.0539, 0.2236, 0.2103], ["F", "2i", 0.5567, 0.721, 0.0278]], "relaxed_in": "r²SCAN+U+rVV10 (U = 1 eV on Cr)", "starting_structure": "a calculated one from the Alexandria database"}, "ground_state": {"method": "r²SCAN+U+rVV10", "program": "our DFT code", "energy_above_hull_meV_per_atom": 73, "magnetic_order": "antiferromagnetic", "kind_of_order_is_decided_in_this_method": false}, "notes_on_the_results": {"notes": ["The remaining notes are on the crystal's structure and ground state.", "The crystal's relaxation moved far from the starting structure.", "The magnetic order is undecided, since the lowest states are too close to rank with confidence.", "The gap depends on the order: in r²SCAN+U+rVV10 and on the same k-points, another state, with a net moment of 4.0 μB per formula unit, has a gap that is 0.10 eV narrower."]}, "run_times": {"this_property": ["Our DFT code, r²SCAN+U+rVV10 single point with Bader charges (18 atoms, 144 k-points, spin-polarised): 38 s on 16 vCPUs (AMD EPYC)."]}}